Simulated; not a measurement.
{"formula": "V14Cr", "space_group": "P4_2/mnm", "property": "electric field gradients and quadrupole couplings", "method": {"name": "r²SCAN", "program": "dft", "known_error": "In our tests on 74 crystals, none a known magnet or with a U, 83 quadrupole couplings lay typically 10% from the measured ones, but small ones can be far off, and in four salts with nearly degenerate d orbitals Fe's Mössbauer splittings were mostly 1.6 to 3 times too large."}, "notes": ["The gradients are for atoms at rest. Vzz is the tensor's principal value of largest size. A coupling is the size of eQVzz/h, for the isotope's tabulated quadrupole moment Q (Stone, IAEA, INDC(NDS)-0833, 2021). A site's number counts its element's sites in the structure's order.", "The gradients are those of the magnetic state, whose order, uneven filling of the orbitals or slight distortion can give a site a gradient or an asymmetry that the structure's symmetry forbids. Where it makes a site's atoms differ, the largest is given. An NQR line leaves out the hyperfine field of that order, which would split it.", "The remaining notes are on the crystal's structure and ground state.", "r²SCAN puts the magnetic metals Cr, Fe and Co too low in energy beside many of their compounds, so one that has been made can seem unstable, most of all where that element is among its competing phases."], "caution": "Some of these results are doubtful; see the notes after them.", "structure": {"cell": {"a": 9.211, "c": 4.76}, "sites": [["V", "4f", 0.3951, 0.3951, 0], ["V", "8i", 0.0665, 0.7416, 0], ["V", "8i", 0.1282, 0.4654, 0], ["V", "8j", 0.1807, 0.1807, 0.2514], ["Cr", "2a", 0, 0, 0]], "relaxed_in": "r²SCAN", "starting_structure": "a calculated one from the Open Quantum Materials Database"}, "values": {"sites": {"V1": {"Vzz_1e21_V_per_m2": -2.36, "asymmetry": 0.39, "Vzz_axis": "along c", "isotope": "51V", "quadrupole_coupling_size_MHz": 2.97, "highest_NQR_line_MHz": 0.627}, "V2": {"Vzz_1e21_V_per_m2": 1.63, "asymmetry": 0.43, "Vzz_axis": "at right angles to c", "isotope": "51V", "quadrupole_coupling_size_MHz": 2.04, "highest_NQR_line_MHz": 0.43}, "V3": {"Vzz_1e21_V_per_m2": 4.01, "asymmetry": 0.32, "Vzz_axis": "at right angles to c (towards a neighbouring V)", "isotope": "51V", "quadrupole_coupling_size_MHz": 5.04, "highest_NQR_line_MHz": 1.07}, "V4": {"Vzz_1e21_V_per_m2": 4.57, "asymmetry": 0.02, "Vzz_axis": "at 15° to its shortest bond (to V)", "isotope": "51V", "quadrupole_coupling_size_MHz": 5.75, "highest_NQR_line_MHz": 1.23}, "Cr": {"Vzz_1e21_V_per_m2": 2.47, "asymmetry": 0.14, "isotope": "53Cr", "quadrupole_coupling_size_MHz": 8.95, "highest_NQR_line_MHz": 4.49}}}, "ground_state": {"method": "r²SCAN", "program": "dft", "energy_above_hull_meV_per_atom": 38, "magnetic_order": "antiferromagnetic"}, "notes_on_the_results": {"notes": ["By Löwdin's projections, V1's d orbitals hold 3.93 electrons, and dxy + dx²−y² − (dxz + dyz)/2 − dz² is +0.04, with z along the axis of Vzz; V3's d orbitals hold 3.99 electrons, and dxy + dx²−y² − (dxz + dyz)/2 − dz² is −0.09, with z along the axis of Vzz; V4's d orbitals hold 4.02 electrons, and dxy + dx²−y² − (dxz + dyz)/2 − dz² is −0.16, with z along the axis of Vzz. These counts move charge from anions to cations, so they compare only between sites with like neighbours, and to about 0.03 electron. A positive imbalance makes Vzz more positive, but uneven p orbitals, which aren't counted, often outweigh it.", "At Cr, a coarser mesh of k-points may change the gradient by up to a quarter, or by 0.04 × 10²¹ V/m² where it is small.", "The remaining notes are on the crystal's structure and ground state.", "DFT often gives a metal weak moments that the real one lacks, so this one's may not be real."]}, "run_times": {"this_property": ["r²SCAN single point with electric field gradients, 2 runs (30 atoms, spin-polarised): 4.0 min (160 k-points) and 8.9 min (252 k-points) on 16 vCPUs (Intel Xeon).", "r²SCAN single point (30 atoms, 216 k-points, spin-polarised): 7.9 min on 16 vCPUs (Intel Xeon).", "Together these used 5.5 vCPU-hours."]}}